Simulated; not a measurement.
{"formula": "Li2BeSiO4", "space_group": "C222_1", "property": "electronic permittivity and Born charges", "method": {"name": "HSE06 perturbation theory, with the ions held, on the structure from r²SCAN", "program": "dft", "known_error": "In our tests of HSE06 on 19 crystals without moments, the electronic permittivity was typically 2% from the measured one, and at worst 35% too low."}, "notes": ["The indices and the reflectance, at normal incidence, hold well below the gap and above the vibrations, and the polarisability is by Clausius and Mossotti's relation. A single permittivity is a mean over directions, and the single index and the reflectance follow from the mean electronic permittivity. The principal indices are listed lowest first, and the birefringence is their spread.", "Tensors have x along a and y in the plane of a and b, and a Born tensor is that of the atom at its site's listed position, with a row for each direction of the field. An element's sites are numbered in the structure's order.", "The structure's stability wasn't tested in HSE06.", "The remaining notes are on the crystal's structure and ground state.", "A real form can lie above another if it is made at high pressure or temperature. DFT can also misrank two forms, as r²SCAN puts rutile above anatase, and hcp Co above bcc.", "The gap in r²SCAN is typically 20 to 30% too narrow, by our tests."], "values": {"electronic_permittivity": 2.59, "refractive_index": 1.61, "principal_refractive_indices": [1.6, 1.611, 1.62], "birefringence": 0.02, "reflectance_below_the_gap": 0.055, "electronic_polarisability_Å3_per_formula_unit": 5.95, "electronic_permittivity_tensor": [[2.59, 0, 0], [0, 2.62, 0], [0, 0, 2.56]], "born_charges_e": [{"site": "Li1", "mean": 1.03, "tensor": [[1.07, 0, 0], [0, 1.0, 0.04], [0, -0.03, 1.01]]}, {"site": "Li2", "mean": 1.04, "tensor": [[0.97, 0, 0.01], [0, 1.07, 0], [0.01, 0, 1.08]]}, {"site": "Be", "mean": 1.92, "tensor": [[2.0, 0, 0], [0, 1.91, 0.14], [0, -0.19, 1.84]]}, {"site": "Si", "mean": 2.99, "tensor": [[2.93, 0, 0.1], [0, 3.09, 0], [-0.15, 0, 2.97]]}, {"site": "O1", "mean": -1.75, "tensor": [[-1.53, 0.29, 0.16], [0.28, -1.92, -0.35], [0.12, -0.43, -1.79]]}, {"site": "O2", "mean": -1.74, "tensor": [[-1.96, -0.39, -0.26], [-0.37, -1.62, -0.16], [-0.3, -0.11, -1.65]]}]}, "measured": ["Measured on Li2BeSiO4 (liberite, Pc): refractive index 1.622 (at 589 nm, least principal value).", "Measured on Li2BeSiO4 (liberite, Pc): refractive index 1.6332 (at 589 nm, middle principal value)."], "structure": {"cell": {"a": 6.842, "b": 6.903, "c": 6.091}, "sites": [["Li", "4a", 0.1819, 0, 0], ["Li", "4b", 0, 0.3035, 0.25], ["Be", "4a", 0.8193, 0, 0], ["Si", "4b", 0, 0.68, 0.25], ["O", "8c", 0.0307, 0.1861, 0.5332], ["O", "8c", 0.1868, 0.466, 0.7808]], "relaxed_in": "r²SCAN", "starting_structure": "a calculated one from the Materials Project"}, "ground_state": {"method": "r²SCAN", "program": "dft", "energy_above_hull_meV_per_atom": 7, "magnetic_order": "none"}, "notes_on_the_results": {"notes": ["The remaining notes are on the crystal's structure and ground state.", "The crystal lies 7 meV per atom above another structure of this formula, one from the Materials Project in space group Pc."]}, "run_times": {"this_property": ["HSE06 single point (16 atoms, 3×3×3 k-mesh): 14 s on 16 vCPUs (Intel Xeon).", "HSE06 DFPT permittivity and Born charges with their ground state (16 atoms, 3×3×3 k-mesh, further k-points of its own for the field's response): 42 s on 16 vCPUs (Intel Xeon).", "Together these used 15 vCPU-minutes."]}}